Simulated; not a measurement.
{"series": "Permittivity and gap: Ruddlesden–Popper A₂ZrO₄, stress-free", "what_changes": "A", "about": "These values are gathered from the members' own records, and the series may have further members that aren't given here. A pair of members is compared in the methods that have both. The methods disagree on it if two put it in opposite orders, each by more than any stated margin, and it's otherwise too close to tell if one is within that margin. Signs are counted likewise. A percentage is null where the mean size is within the margin. Agreement between methods doesn't show that they're right.", "quantities": [{"quantity": "1000 over the mean static permittivity", "methods_and_checks": ["DFT in VASP at 0 K, in small ordered cells, from structures that the learned potential PET-MAD proposed. Each functional has its own relaxations. A ferroelectric cell's permittivity is that of one frozen domain. So a dopant or strain that makes it more polar can lower it here, and yet raise it at room temperature, by bringing the Curie point nearer. No such permittivity has a check against measurements. Of the checks against measurements that bear on such cells, r²SCAN+rVV10 passed 2 and missed none, as the members' records say."], "members": [{"member": "Ba", "note": "Its own record lists a doubt.", "r²SCAN+rVV10": 29.8, "PBEsol": 25.0, "LDA": 27.3}, {"member": "Ca", "r²SCAN+rVV10": 49.7, "PBEsol": 46.1, "LDA": 49.8}, {"member": "Sr", "r²SCAN+rVV10": 46.1, "PBEsol": 42.9, "LDA": 46.2}], "agreement": {"margin": 0.5, "all methods": {"on_each_member's_sign": {"agree": 3, "disagree": 0}, "on_each_pair's_order": {"agree": 3, "disagree": 0}}, "PBEsol against r²SCAN+rVV10": {"on_each_member's_sign": {"agree": 3, "disagree": 0}, "on_each_pair's_order": {"agree": 3, "disagree": 0}, "mean_difference": -3.87, "mean_absolute_difference_as_percent_of_the_mean_size": 9.2, "mean_absolute_difference_in_changes_between_members_as_percent_of_their_mean_size": 8.0}, "LDA against r²SCAN+rVV10": {"on_each_member's_sign": {"agree": 3, "disagree": 0}, "on_each_pair's_order": {"agree": 3, "disagree": 0}, "mean_difference": -0.767, "mean_absolute_difference_as_percent_of_the_mean_size": 2.1, "mean_absolute_difference_in_changes_between_members_as_percent_of_their_mean_size": 13.1}}}, {"quantity": "the permittivity between fields of ±1 MV/cm along the most polarisable axis", "methods_and_checks": ["DFT in VASP at 0 K, in small ordered cells, from structures that the learned potential PET-MAD proposed. Each functional has its own relaxations. For such cells it has no check against measurements."], "members": [{"member": "Ba", "note": "Its own record lists a doubt.", "r²SCAN+rVV10": 40.5, "PBEsol": 50.7, "LDA": 46.2}, {"member": "Ca", "r²SCAN+rVV10": 22.7, "PBEsol": 24.5, "LDA": 22.8}, {"member": "Sr", "r²SCAN+rVV10": 25.1, "PBEsol": 27.2, "LDA": 25.2}], "agreement": {"margin": 1.2, "all methods": {"on_each_member's_sign": {"agree": 3, "disagree": 0}, "on_each_pair's_order": {"agree": 3, "disagree": 0}}, "PBEsol against r²SCAN+rVV10": {"on_each_member's_sign": {"agree": 3, "disagree": 0}, "on_each_pair's_order": {"agree": 3, "disagree": 0}, "mean_difference": 4.7, "mean_absolute_difference_as_percent_of_the_mean_size": 16.0, "mean_absolute_difference_in_changes_between_members_as_percent_of_their_mean_size": 47.2}, "LDA against r²SCAN+rVV10": {"on_each_member's_sign": {"agree": 3, "disagree": 0}, "on_each_pair's_order": {"agree": 3, "disagree": 0}, "mean_difference": 1.97, "mean_absolute_difference_as_percent_of_the_mean_size": 6.7, "mean_absolute_difference_in_changes_between_members_as_percent_of_their_mean_size": 31.5}}}, {"quantity": "the gap, in eV", "methods_and_checks": ["DFT in VASP at 0 K, in small ordered cells, from structures that the learned potential PET-MAD proposed. Each functional has its own relaxations, but for the hybrids and any G₀W₀, which are on the r²SCAN+rVV10 structures. Of the checks against measurements that bear on such cells, HSE06 passed 1 and missed none, as the members' records say."], "members": [{"member": "Ba", "note": "Its own record lists a doubt.", "r²SCAN+rVV10": 3.61, "PBEsol": 3.02, "LDA": 2.99, "HSE06": 4.64, "dielectric-dependent hybrid": 5.11, "G₀W₀": 5.2}, {"member": "Ca", "r²SCAN+rVV10": 4.47, "PBEsol": 3.93, "LDA": 3.94, "HSE06": 5.6, "dielectric-dependent hybrid": 6.26}, {"member": "Sr", "r²SCAN+rVV10": 3.9, "PBEsol": 3.31, "LDA": 3.29, "HSE06": 4.95, "dielectric-dependent hybrid": 5.59}], "agreement": {"margin": 0.02, "all methods": {"on_each_member's_sign": {"agree": 3, "disagree": 0}, "on_each_pair's_order": {"agree": 3, "disagree": 0}}, "PBEsol against r²SCAN+rVV10": {"on_each_member's_sign": {"agree": 3, "disagree": 0}, "on_each_pair's_order": {"agree": 3, "disagree": 0}, "mean_difference": -0.573, "mean_absolute_difference_as_percent_of_the_mean_size": 14.4, "mean_absolute_difference_in_changes_between_members_as_percent_of_their_mean_size": 5.8}, "LDA against r²SCAN+rVV10": {"on_each_member's_sign": {"agree": 3, "disagree": 0}, "on_each_pair's_order": {"agree": 3, "disagree": 0}, "mean_difference": -0.587, "mean_absolute_difference_as_percent_of_the_mean_size": 14.7, "mean_absolute_difference_in_changes_between_members_as_percent_of_their_mean_size": 10.5}, "HSE06 against r²SCAN+rVV10": {"on_each_member's_sign": {"agree": 3, "disagree": 0}, "on_each_pair's_order": {"agree": 3, "disagree": 0}, "mean_difference": 1.07, "mean_absolute_difference_as_percent_of_the_mean_size": 26.8, "mean_absolute_difference_in_changes_between_members_as_percent_of_their_mean_size": 11.6}, "dielectric-dependent hybrid against r²SCAN+rVV10": {"on_each_member's_sign": {"agree": 3, "disagree": 0}, "on_each_pair's_order": {"agree": 3, "disagree": 0}, "mean_difference": 1.66, "mean_absolute_difference_as_percent_of_the_mean_size": 41.6, "mean_absolute_difference_in_changes_between_members_as_percent_of_their_mean_size": 33.7}}}]}